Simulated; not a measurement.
{"formula": "K3V5O14", "space_group": "P31m", "property": "Seebeck coefficient against doping and temperature", "of": {"carriers": "holes"}, "method": {"name": "Boltzmann equation at a constant relaxation time, on HSE06's bands with spin–orbit coupling, as our own script fitted them to its levels and r²SCAN's", "program": "The DFT code and BoltzTraP2 26.3.1", "known_error": "In our only tests with gaps over 1 eV in r²SCAN, on three oxides and TiCoSb, whose gaps reach 2.2 eV, it fell short of all 14 measured coefficients, typically by a third."}, "notes": ["BoltzTraP2 interpolated the bands from 133 k-points that symmetry leaves distinct, and misses further points near the edges by about 2 meV.", "Each mass is that of one parabolic band with as many holes and the same conductivity or Seebeck coefficient.", "While one sign of carrier conducts, the coefficient depends on how the relaxation time changes with energy, and not on its length. The second set of values has scattering in proportion to the density of states, which in doped crystals missed measurements by more, nearly always falling short, and sometimes had the wrong sign.", "Doping only moves the Fermi level in the static crystal's bands, which is crude at 10²¹ per cm³. Phonon drag and polarons are left out, and whether the crystal can be so doped or so heated isn't calculated.", "The remaining notes are on the crystal's structure and ground state.", "In our tests on thirteen oxides of pentavalent V, the gap in r²SCAN was from 13% narrower than the measured one to 30% wider, and more often wider."], "caution": "Some of these results are doubtful; see the notes after them.", "structure": {"cell": {"a": 8.645, "c": 5.063}, "sites": [["K", "3c", 0.3909, 0, 0], ["V", "2b", "1/3", "2/3", 0.4677], ["V", "3c", 0.7712, 0, 0.4791], ["O", "2b", "1/3", "2/3", 0.7893], ["O", "3c", 0.1685, 0, 0.4097], ["O", "3c", 0.7512, 0, 0.7929], ["O", "6d", 0.1684, 0.7071, 0.3498]], "relaxed_in": "r²SCAN", "starting_structure": "a measured one from the Crystallography Open Database"}, "values": {"net_doping_per_cm3": [1e+18, 1e+19, 1e+20, 1e+21], "seebeck_coefficient_microvolt_per_K": {"300 K": [764, 566, 366, 163], "600 K": [809, 610, 412, 212], "900 K": [831, 633, 434, 234]}, "seebeck_coefficient_with_scattering_by_density_of_states_microvolt_per_K": {"300 K": [763, 565, 367, 171], "600 K": [834, 636, 438, 241], "900 K": [854, 655, 457, 256]}, "seebeck_coefficient_by_axis_microvolt_per_K": {"a": {"300 K": [765, 566, 367, 163], "600 K": [809, 611, 412, 213], "900 K": [831, 632, 434, 234]}, "c": {"300 K": [711, 512, 314, 117], "600 K": [770, 574, 376, 179], "900 K": [858, 662, 465, 279]}}, "conductivity_over_relaxation_time_1e18_per_ohm_m_s": {"300 K": [0.008, 0.08, 0.79, 7.4], "600 K": [0.0059, 0.059, 0.59, 5.5], "900 K": [0.0049, 0.049, 0.49, 4.7]}, "conductivity_over_relaxation_time_by_axis_1e18_per_ohm_m_s": {"a": {"300 K": [0.012, 0.12, 1.2, 11], "600 K": [0.0088, 0.087, 0.87, 8.2], "900 K": [0.0073, 0.073, 0.73, 6.9]}, "c": {"300 K": [0.00034, 0.0034, 0.033, 0.24], "600 K": [0.00017, 0.0017, 0.017, 0.15], "900 K": [0.00014, 0.0014, 0.014, 0.13]}}, "fermi_level_below_the_valence_band_top_eV": {"300 K": [-0.18, -0.12, -0.06, 0.01], "600 K": [-0.4, -0.28, -0.16, -0.04], "900 K": [-0.64, -0.46, -0.28, -0.09]}, "conductivity_mass_in_electron_masses": {"300 K": [3.5, 3.5, 3.6, 3.8], "600 K": [4.8, 4.8, 4.8, 5.1], "900 K": [5.7, 5.7, 5.8, 6.0]}, "seebeck_mass_in_electron_masses": {"300 K": [8.1, 8.1, 8.0, 6.9], "600 K": [5.7, 5.7, 5.7, 5.3], "900 K": [4.6, 4.6, 4.5, 4.3]}, "highest_power_factor_over_relaxation_time_1e10_W_per_m_K2_s": {"300 K": 20, "600 K": 25, "900 K": 26}, "doping_at_that_power_factor_per_cm3": {"300 K": 7e+20, "600 K": 1e+21, "900 K": 1e+21}, "seebeck_coefficient_at_that_power_factor_microvolt_per_K": {"300 K": 190, "600 K": 212, "900 K": 234}, "gap_of_these_bands_eV": 3.52}, "ground_state": {"method": "r²SCAN", "program": "dft", "energy_above_hull_meV_per_atom": 0, "magnetic_order": "none"}, "notes_on_the_results": {"notes": ["The bands are r²SCAN's, corrected by a fit to HSE06's own levels at 36 k-points. Near the edges the fit misses a point that is left out of it by about 4 meV, on average.", "The bands have a gap of 3.52 eV, against a gap of 2.45 eV in r²SCAN with spin–orbit coupling.", "Within 0.3 eV of their top, the valence bands have maxima at L (3 valleys), at a point near k = (0.33, 0.33, 0.47) (2 valleys, in one spin–orbit branch, 0.07 eV lower), at Γ (one valley, 0.07 eV lower) and at A (one valley, 0.27 eV lower). Here k is in the reciprocal axes of the conventional cell. Valleys with a barrier of under 15 meV between them count as one. Where the coupling parts the spins, a valley that is named for a point may lie beside it.", "The values without an axis are for grains of all orientations side by side. It can conduct under 5% as well along c as it does at best, so the coefficient there is of little use.", "The highest power factor is sought among the dopings of 10¹⁷ to 10²¹ per cm³ that give the coefficient the carriers' own sign, and leave the Fermi level within 0.5 eV of the gap. At 600 and 900 K it is still rising at one of those limits."]}, "run_times": {"this_property": ["r²SCAN+SOC single point with band energies, 5 runs (22 atoms, 45 k-points): from 15 s (bands at 20 k-points) to 70 s (bands at 61 k-points) on 16 vCPUs, summing to 3.0 min.", "Gaussian-process model of a hybrid's correction to the bands, 3 runs: 1 to 2 s each on 4 vCPUs (AMD EPYC), summing to 5 s.", "HSE06+SOC single point with band energies, 4 runs (22 atoms, 16 k-points, light settings): from 2.3 min (bands at 6 k-points) to 4.2 min (bands at 9 k-points) on 32 vCPUs (Intel Xeon), summing to 13 min.", "BoltzTraP2, band interpolation and Boltzmann transport (22 atoms, 32 bands, 133 irreducible k-points): 5 s on 4 vCPUs (AMD EPYC).", "BoltzTraP2, band interpolation and search for valleys (22 atoms, 32 bands, 133 irreducible k-points): 2 s on 4 vCPUs (AMD EPYC).", "Together these used 7.8 vCPU-hours."]}}